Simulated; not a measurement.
{"step": "cyclo[C(CCHO)CCHCHCH]* → cyclo[C(CCH)CCHCHCH]* + O*", "face": "Rh(211)", "about": "Part of a network of reactions for the thermal atomic layer deposition of Rh on itself. The slab was cut from the crystal at rev-vdW-DF2's lattice (a = 3.811 Å), and is 8.4 Å thick, with its lowest 50% of atoms held. It has (111) terraces three atoms wide, between (100) steps. In rev-vdW-DF2's tests of this slab with Cl, CO and an adatom, a finer k-mesh than the energies' moved an energy of adsorption by up to 0.02 eV (1.3%), a wider cell (where the site was the same) by 0.006 eV (0.4%), and more held layers by 0.03 eV (1.7%), where the percentages are of those energies' mean size. The clean slab has no moment in rev-vdW-DF2, but r²SCAN+rVV10 has a magnetic state that is 2 meV an atom lower, which isn't used.", "method": "Plane-wave PAW DFT in our DFT code. rev-vdW-DF2 made the structures and vibrations, from starts that learned potentials proposed, and r²SCAN+rVV10, optB88-vdW and RPBE are single points on those structures. optB88-vdW is close kin to rev-vdW-DF2, so their agreement shows little, and RPBE has no dispersion, so it binds large fragments too weakly. A star marks what is adsorbed. Each fragment is alone in its cell on a clean face, where a film that grows is crowded and rough. Energies are electronic, with no zero-point energy unless they say so. The slab is Rh72, with its lowest 36 atoms held, in a cell of 1.07 nm² by 25 Å, with a dipole correction. Its k-mesh is 2×2 shifted for structures and 3×3 for energies, which are extrapolated from a Gaussian smearing of 0.2 eV. Each energy had a search for lower electronic states. rev-vdW-DF2's also tested for a magnet, and the other methods have spin only where it found one. Wavenumbers are with the slab held still, so by the reduced mass the stretch of a bond to one of its atoms is too low, by up to about half where that atom is much the lighter. Reactants and products are each at their lowest found, and apart, from runs that aren't among those timed here. Atoms count as bonded within 1.22 times the sum of their covalent radii plus 0.1 Å, and hollows of different stacking aren't told apart.", "search": "The learned potential PET-MAD began 18 scans and 40 guesses with the bonds half made, and refined the lowest, which it also tried at 24 other places. Another learned potential climbed from 32 copies of the lowest tops. DFT tried 4 of the lowest paths, and a lower one may exist. Moves between sites and conformers are taken to be faster than the step. One calculator jumped between all these structures, which is the likely cause of any warning on its trajectory's energy.", "known_errors": ["Against 15 barriers of small molecules on Ru, Rh, Ir and NiAl, derived from measurements (three are those of functionals that match molecular beams, one of them RPBE), the mean absolute error was 0.41 eV (46% of the mean size) in rev-vdW-DF2, 0.50 (55%) in r²SCAN+rVV10, 0.35 (39%) in optB88-vdW and 0.16 (18%) in RPBE. On average rev-vdW-DF2 put the 7 from the gas 0.56 eV (77%) too low, the 5 splittings on the surface 0.29 eV (31%) too low and the 3 recombinations 0.28 eV (22%) too high. In rev-vdW-DF2, 29 differences between them of over 0.2 eV (0.87 on average) were 58% off, and 86% had the right sign. So rev-vdW-DF2 missed our pass mark (0.2 eV and 25%, with differences under 50% off and 85% right in sign). RPBE met it. Trends between faces are barely tested. No measured case had a halogen, a precursor or a large ligand, or was on Mo or a silicide.", "A random 162 steps were searched again on PET-MAD alone, about three times as hard and from another seed. In rev-vdW-DF2 its top was over 0.1 eV lower (about 14% of a typical barrier) in 24, and that much higher in 11. Only 10 of the lower ones were converged saddles that lead to the products, and those were at most 0.5 eV lower.", "As a test of the program alone, VASP made r²SCAN+rVV10 single points on the same structures for 1099 steps of smaller fragments without spin. Its barriers differed from our DFT code's by a mean 0.004 eV (0.6% of their mean size), and by at most 0.03."], "outcome": "The top is a saddle that was converged on DFT's forces, with a negative curvature along its mode. DFT relaxations from its two sides gave the structures before and after it. Those could stop at 0.05 eV/Å, so either may be a shelf and no true minimum.", "top_above_the_reactants_eV": {"rev-vdW-DF2": 1.32, "r²SCAN+rVV10": 1.45, "optB88-vdW": 1.31, "RPBE": 1.28, "range": "0.17 eV, 13% of their mean size (0.14 eV without RPBE)"}, "reaction_energy_eV": {"rev-vdW-DF2": -0.21, "r²SCAN+rVV10": -0.19, "optB88-vdW": -0.2, "RPBE": -0.27, "range": "0.08 eV, 37% of their mean size (0.02 eV without RPBE)", "signs": "agree"}, "rates": {"about": "By transition-state theory, at kT/h over the highest in free energy of the top and the two sides, with no tunnelling, diffusion or count of equivalent paths. Where two fragments meet, a constant is per site, and is to be multiplied by both coverages. The adsorbate's atoms vibrate harmonically on a rigid slab, with imaginary modes and those under 50 cm⁻¹ raised to that, which understates the entropy of what is loosely bound.", "°C": [200, 300, 400], "forward": {"rev-vdW-DF2_zero_point_change_to_the_top_eV": -0.05, "rev-vdW-DF2_prefactor_over_the_top_at_300_°C_per_s": "1.3e+13", "log10_rate_constant_per_s": {"rev-vdW-DF2": [-0.4, 2.0, 3.7], "r²SCAN+rVV10": [-1.8, 0.9, 2.7], "optB88-vdW": [-0.3, 2.1, 3.8], "RPBE": [-0.1, 2.3, 3.9], "range": [1.7, 1.4, 1.2], "range_without_RPBE": [1.5, 1.2, 1.1]}}, "backward": {"rev-vdW-DF2_zero_point_change_to_the_top_eV": 0.0, "rev-vdW-DF2_prefactor_over_the_top_at_300_°C_per_s": "9.8e+12", "log10_rate_constant_per_s": {"rev-vdW-DF2": [-3.2, -0.4, 1.6], "r²SCAN+rVV10": [-4.4, -1.4, 0.8], "optB88-vdW": [-3.1, -0.3, 1.7], "RPBE": [-3.5, -0.6, 1.4], "range": [1.3, 1.1, 0.9], "range_without_RPBE": [1.3, 1.1, 0.9]}}}, "in_rev-vdW-DF2": {"apart": {"cyclo[C(CCHO)CCHCHCH]*": "O to 1 Rh; C to 1 Rh (×4); C to 3 Rh (×2); C to 2 Rh", "cyclo[C(CCH)CCHCHCH]*": "C to 2 Rh (×3); C to 1 Rh (×3); C to 3 Rh", "O*": "O to 2 Rh"}, "along_the_path": {"before": {"eV_against_the_top_on_the_structures_mesh": -1.32, "parting_O1–C2_Å": 1.33, "bonded": "O to 1 Rh; C to 1 Rh (×4); C to 3 Rh (×2); C to 2 Rh"}, "top": {"eV_against_the_top_on_the_structures_mesh": 0.0, "parting_O1–C2_Å": 2.05, "bonded": "O to 1 Rh; C to 2 Rh (×4); C to 1 Rh (×3)"}, "after": {"eV_against_the_top_on_the_structures_mesh": -1.21, "parting_O1–C2_Å": 3.27, "bonded": "O to 2 Rh; C to 2 Rh (×3); C to 1 Rh (×4)"}}, "at_the_top": {"bonds_to_the_slab_Å": {"O1–Rh(s)": [1.79], "C2–Rh(s)": [2.02, 2.42], "C4–Rh(s)": [2.0, 2.23], "C5–Rh(s)": [2.29], "C6–Rh(s)": [1.99, 2.3], "C7–Rh(s)": [2.42, 2.52], "C9–Rh(s)": [2.18], "C11–Rh(s)": [2.12]}, "own_bonds_Å": {"C2–C4": 1.39, "C4–C5": 1.42, "C5–C6": 1.48, "C6–C7": 1.45, "C7–C9": 1.45, "C5–C11": 1.47, "C9–C11": 1.47}, "bader_charge_e": -1.1, "bader_charges_e": {"O1": -0.68, "C2": -0.06, "C4": -0.19, "C5": -0.04, "C6": -0.2, "C7": -0.1, "C9": -0.1, "C11": -0.1}, "work_function_eV": {"clean": 5.15, "with_it": 4.79}, "d_band_centre_of_the_bonded_atoms_when_clean_eV": -1.77, "largest_move_of_a_slab_atom_Å": 0.15, "wavenumbers_cm-1": "426i 107 167 173 218 258 297 333 353 377 501 519 559 602 646 701 744 774 790 827 846 882 948 960 1012 1068 1105 1173 1237 1292 1296 1481 3056 3071 3079 3098", "structure_Å": "O1 0.00 0.00 1.56; C2 0.94 1.59 0.67; H3 1.68 1.45 1.45; C4 0.02 2.64 0.56; C5 -1.31 2.94 0.93; C6 -1.93 4.22 0.56; C7 -3.24 4.24 1.19; H8 -3.81 5.14 1.39; C9 -3.46 2.98 1.86; H10 -4.16 2.85 2.69; C11 -2.27 2.13 1.70; H12 -1.95 1.41 2.46; Rh(s) -0.54 -0.79 0.05; Rh(s) 0.96 0.96 -1.25; Rh(s) 1.32 3.61 -0.61; Rh(s) -1.14 2.69 -1.34; Rh(s) -3.25 4.42 -1.32; Rh(s) -0.83 5.36 -0.65; Rh(s) -4.69 2.64 0.09; Rh(s) -2.71 0.89 0.04"}}, "run_times": ["a search for a fragment's poses with the learned potential PET-MAD (84 atoms): 833 s on 16 vCPUs (AMD EPYC).", "a search for a step's saddles with the learned potential PET-MAD (84 atoms): 1,404 s on 16 vCPUs (AMD EPYC).", "rev-vdW-DF2 search for a saddle and its ends in our DFT code, with the learned potential PET-MAD choosing the steps, 2 runs (84 atoms): 1,007 to 3,713 s each on 16 vCPUs (Intel Xeon).", "rev-vdW-DF2 relaxation of a slab in our DFT code (72 atoms): 34 s on 16 vCPUs (AMD EPYC).", "rev-vdW-DF2 single point on a slab in our DFT code, with a search for lower electronic states, 3 runs (72 to 84 atoms): 25 to 363 s each on 16 vCPUs (AMD EPYC).", "r²SCAN+rVV10 single point on a slab in our DFT code, with a search for lower electronic states, 2 runs (72 to 84 atoms): 122 to 241 s each on 16 vCPUs (AMD EPYC).", "optB88-vdW single point on a slab in our DFT code, with a search for lower electronic states, 2 runs (72 to 84 atoms): 38 to 62 s each on 16 vCPUs (AMD EPYC).", "RPBE single point on a slab in our DFT code, with a search for lower electronic states, 2 runs (72 to 84 atoms): 29 to 127 s each on 16 vCPUs (AMD EPYC, Intel Xeon).", "searches for saddles and their ends with a learned potential, and not DFT (84 atoms): 22 s on one shared H100.", "rev-vdW-DF2 force constants of an adsorbate by finite differences in our DFT code, 2 runs (84 atoms): 1,472 to 2,343 s each on 16 vCPUs (AMD EPYC, Intel Xeon)."]}